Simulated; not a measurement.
{"formula": "BaMo3O10", "space_group": "P2_1/c", "property": "Bader charges", "method": {"name": "r²SCAN, with Bader's analysis of the density", "program": "our DFT code", "known_error": "In our tests on over 100 crystals, our DFT code's and VASP's mean charges of an element differed by 0.01 e in the median, and by about 0.3 e at most, in perchlorates, where our DFT code's match a calculation with all the electrons."}, "notes": ["Sites are numbered by element in the order of the structure's list, and are given only where an element's atoms differ by 0.05 e or more.", "A Bader charge is not an oxidation state: in a salt it's usually smaller, and in an alloy it also counts how the atoms share the space.", "Our own script averages the atoms' charges, and gives any maximum of the density on a bond between two like atoms of a non-metal or metalloid to those atoms.", "The remaining notes are on the crystal's structure and ground state.", "The gap in r²SCAN is typically 20 to 30% too narrow, by our tests."], "structure": {"cell": {"a": 7.063, "b": 7.572, "c": 15.136, "beta": 106.34}, "sites": [["Ba", "4e", 0.1778, 0.1276, 0.3165], ["Mo", "4e", 0.2817, 0.1371, 0.6002], ["Mo", "4e", 0.3296, 0.6475, 0.6348], ["Mo", "4e", 0.3479, 0.6276, 0.4148], ["O", "4e", 0.1068, 0.1468, 0.6608], ["O", "4e", 0.111, 0.6113, 0.6617], ["O", "4e", 0.1464, 0.1297, 0.4877], ["O", "4e", 0.189, 0.6153, 0.3066], ["O", "4e", 0.1961, 0.636, 0.4909], ["O", "4e", 0.3439, 0.6127, 0.1195], ["O", "4e", 0.3662, 0.1205, 0.1149], ["O", "4e", 0.4318, 0.1128, 0.929], ["O", "4e", 0.4332, 0.6394, 0.9157], ["O", "4e", 0.4953, 0.135, 0.7577]], "relaxed_in": "r²SCAN", "starting_structure": "a calculated one from the Materials Project"}, "values": {"mean_charges_e": {"Ba": 1.73, "Mo": 2.82, "O": -1.02}, "charges_of_unlike_sites_e": {"Mo1": 2.83, "Mo2": 2.83, "Mo3": 2.78, "O1": -0.95, "O2": -0.94, "O3": -0.88, "O4": -0.91, "O5": -0.99, "O6": -1.07, "O7": -1.16, "O8": -1.19, "O9": -1.11, "O10": -0.98}, "mean_basin_volumes_Å3": {"Ba": 24.1, "Mo": 9.1, "O": 14.3}}, "ground_state": {"method": "r²SCAN", "program": "our DFT code", "energy_above_hull_meV_per_atom": 6, "magnetic_order": "none"}, "notes_on_the_results": {"notes": ["The remaining notes are on the crystal's structure and ground state.", "The crystal's relaxation began in space group P2_1 with 56 atoms in the primitive cell, and ended within 0.03 Å of the higher symmetry of space group P2_1/c."]}, "run_times": {"this_property": ["Our DFT code, r²SCAN single point with Bader charges (56 atoms, 48 k-points): 80 s on 16 vCPUs (Intel Xeon)."]}}